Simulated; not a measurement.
{"material": "Ge/Al₀.₇₅Ga₀.₂₅As on Ge(110)", "family": "junctions between semiconductors of different families", "design": {"substrate": "Ge", "face": "110", "first": "Ge", "second": "Al0.75Ga0.25As"}, "junction": "Ge/Al₀.₇₅Ga₀.₂₅As on Ge(110)", "substrate": "Ge", "face": "110", "method": "VASP. Each layer is strained to the substrate's lattice and relaxed in r²SCAN+rVV10. Its band edges are HSE06's, plus the shift that spin–orbit coupling gives the valence edge in r²SCAN. A superlattice of the two, relaxed in r²SCAN, lines them up. An alloy's conduction edge is the centre of its lowest unfolded valley. Its valence edge comes from the centre of its cell's three top levels, split again by the standard three-band formula, with its parents' calculated splitting under this strain and the cell's own strength of spin–orbit coupling.", "check_against_measurements": {"summary": "Against 14 measured junctions between families, the barrier for holes missed by 0.38 eV on average and by up to 0.75. Ten have germanium or its tin alloy as one side, six of them from one laboratory, and all ten steps came out too large in size. Only two join a III–V to a II–VI, and both came out about 0.2 eV too small. The other two, with silicon and copper chloride, came out 0.6 eV too small, and silicon-rich layers were left out of these rules after that was seen. Ten were measured on (001), where the offset depends on the interface's make-up, and all were calculated on (110). Barriers for electrons missed by 0.34 on average, their changes were no better than predicting none, and the gaps weren't scored.", "properties": {"barrier for holes": {"bar": "missed, with values 0.38 eV off on average against a bar of 0.34, though its error in a change is 0.17 where predicting no change has 0.49", "least_change_taken_as_resolved": "0.65 eV"}}, "failed": {"barrier for electrons": "an error in a change of 0.34 eV, against a bar of 0.17 and 0.33 for predicting no change"}}, "limits": "The atoms are at rest and the interfaces abrupt. Each layer is taken as coherent and uniform, whether or not it could be grown so. This method's gaps are mostly too small, by up to about 0.3 eV in cubic III–V compounds, 0.5 in cubic II–VI ones and 0.9 in ZnO, so it can close a narrow gap that is really open. Real interfaces between families mix and dope each other, which is left out. Against the centre of the top levels in cells of 256 atoms, in r²SCAN without spin–orbit coupling, an alloy's valence edge was mostly within 0.04 eV, but up to 0.12 too low in alloys of very unlike anions, whose highest, partly localised level lay up to 0.18 above it. The small cell also mixes the valleys, so the conduction edge can lie 0.3 eV above the cell's lowest level, and is then uncertain by about 0.1.", "definition": "A barrier is the step in energy that a carrier meets in passing from the first layer into the second, as the mean of the superlattice's two interfaces. For electrons it is the second layer's conduction edge less the first's, and for holes the first layer's valence edge less the second's.", "barriers_eV": {"HSE06": {"electrons": 0.145, "holes": 1.092}, "HSE06 with spin–orbit coupling": {"electrons": 0.145, "holes": 1.092}}, "alignment_as_calculated": "of type I, with both carriers in the first layer, though its smaller barrier is near enough to zero for the method's error to change the type", "first_layer": {"material": "Ge", "cell": "four atoms", "unstrained_a_by_Vegards_law_A": 5.65, "mean_strain_in_plane_percent": 0.0, "strain_along_growth_axis_percent": -0.0, "mean_tensile_stress_in_plane_GPa": -0.1, "mean_bond_lengths_A": {"Ge–Ge": 2.447}, "band_gap_eV": {"HSE06": 0.812, "HSE06 with spin–orbit coupling": 0.716}, "HSE06_valleys_above_conduction_edge_eV": {"L": [-0.0, -0.0, 0.0, 0.0], "Γ": [0.09], "Δ": [0.24, 0.24, 0.24], "X": [0.44, 0.44, 0.44]}, "r2SCAN_splitting_of_top_two_valence_bands_eV": 0.0, "structure_before_relaxing": {"cell_A": [[3.995, 0.0, 0.0], [0.0, 5.65, 0.0], [0.0, 0.0, 3.995]], "symbols": ["Ge", "Ge", "Ge", "Ge"], "positions_A": [[0.0, 0.0, 0.999], [0.0, 1.412, 2.996], [1.998, 2.825, 2.996], [1.998, 4.238, 0.999]]}, "structure_after_relaxing": {"cell_A": [[3.995, 0.0, 0.0], [0.0, 5.65, 0.0], [0.0, 0.0, 3.995]], "symbols": ["Ge", "Ge", "Ge", "Ge"], "positions_A": [[0.0, 0.0, 0.999], [0.0, 1.412, 2.996], [1.998, 2.825, 2.996], [1.998, 4.238, 0.999]]}}, "second_layer": {"material": "Al0.75Ga0.25As", "cell": "one special quasirandom structure of 32 atoms", "unstrained_a_by_Vegards_law_A": 5.662, "mean_strain_in_plane_percent": -0.21, "strain_along_growth_axis_percent": 0.15, "mean_tensile_stress_in_plane_GPa": -0.4, "mean_bond_lengths_A": {"Al–As": 2.449, "Ga–As": 2.451}, "band_gap_eV": {"HSE06": 2.048, "HSE06 with spin–orbit coupling": 1.952}, "HSE06_valleys_above_conduction_edge_eV": {"X": [0.02, 0.02, 0.0], "Δ": [0.12, 0.12, 0.11], "Γ": [0.43], "L": [0.53, 0.53, 0.52, 0.5]}, "splitting_of_top_two_valence_bands_from_its_parents_under_this_strain_eV": 0.018, "small_cells_own_highest_level_above_the_valence_edge_eV": -0.001, "structure_before_relaxing": {"cell_A": [[7.99, 0.0, 0.0], [0.0, 11.3, 0.0], [0.0, 0.0, 8.017]], "symbols": ["Al", "As", "Al", "As", "Al", "As", "Al", "As", "Al", "As", "Al", "As", "Ga", "As", "Ga", "As", "Al", "As", "Al", "As", "Ga", "As", "Al", "As", "Al", "As", "Al", "As", "Ga", "As", "Al", "As"], "positions_A": [[0.0, 0.0, 1.002], [0.0, 1.412, 3.007], [1.998, 2.825, 3.007], [1.998, 4.238, 1.002], [0.0, 0.0, 5.011], [0.0, 1.412, 7.015], [1.998, 2.825, 7.015], [1.998, 4.238, 5.011], [0.0, 5.65, 1.002], [0.0, 7.062, 3.007], [1.998, 8.475, 3.007], [1.998, 9.888, 1.002], [0.0, 5.65, 5.011], [0.0, 7.062, 7.015], [1.998, 8.475, 7.015], [1.998, 9.888, 5.011], [3.995, 0.0, 1.002], [3.995, 1.412, 3.007], [5.993, 2.825, 3.007], [5.993, 4.238, 1.002], [3.995, 0.0, 5.011], [3.995, 1.412, 7.015], [5.993, 2.825, 7.015], [5.993, 4.238, 5.011], [3.995, 5.65, 1.002], [3.995, 7.062, 3.007], [5.993, 8.475, 3.007], [5.993, 9.888, 1.002], [3.995, 5.65, 5.011], [3.995, 7.062, 7.015], [5.993, 8.475, 7.015], [5.993, 9.888, 5.011]]}, "structure_after_relaxing": {"cell_A": [[7.99, 0.0, 0.0], [0.0, 11.3, 0.0], [0.0, 0.0, 8.019]], "symbols": ["Al", "As", "Al", "As", "Al", "As", "Al", "As", "Al", "As", "Al", "As", "Ga", "As", "Ga", "As", "Al", "As", "Al", "As", "Ga", "As", "Al", "As", "Al", "As", "Al", "As", "Ga", "As", "Al", "As"], "positions_A": [[-0.0, 0.001, 1.001], [0.001, 1.411, 3.008], [1.997, 2.827, 3.007], [1.999, 4.235, 1.003], [-0.001, 0.004, 5.014], [-0.0, 1.413, 7.016], [1.997, 2.827, 7.017], [1.998, 4.234, 5.012], [0.002, 5.649, 1.004], [-0.0, 7.064, 3.006], [2.0, 8.472, 3.009], [1.997, 9.885, 1.005], [0.001, 5.653, 5.012], [-0.003, 7.063, 7.018], [1.999, 8.474, 7.014], [1.995, 9.887, 5.01], [3.996, -0.002, 1.001], [3.994, 1.413, 3.006], [5.993, 2.827, 3.007], [5.992, 4.237, 1.001], [3.995, -0.001, 5.013], [3.995, 1.414, 7.018], [5.993, 2.827, 7.017], [5.993, 4.236, 5.013], [3.994, 5.649, 1.003], [3.996, 7.062, 3.005], [5.991, 8.475, 3.009], [5.993, 9.884, 1.002], [3.994, 5.653, 5.012], [3.998, 7.061, 7.019], [5.991, 8.479, 7.013], [5.995, 9.886, 5.011]]}}, "superlattice_before_relaxing": {"cell_A": [[7.99, 0.0, 0.0], [0.0, 11.3, 0.0], [0.0, 0.0, 32.019]], "symbols": ["Ge", "Ge", "Ge", "Ge", "Ge", "Ge", "Ge", "Ge", "Ge", "Ge", "Ge", "Ge", "Ge", "Ge", "Ge", "Ge", "Ge", "Ge", "Ge", "Ge", "Ge", "Ge", "Ge", "Ge", "Ge", "Ge", "Ge", "Ge", "Ge", "Ge", "Ge", "Ge", "Ge", "Ge", "Ge", "Ge", "Ge", "Ge", "Ge", "Ge", "Ge", "Ge", "Ge", "Ge", "Ge", "Ge", "Ge", "Ge", "Ge", "Ge", "Ge", "Ge", "Ge", "Ge", "Ge", "Ge", "Ge", "Ge", "Ge", "Ge", "Ge", "Ge", "Ge", "Ge", "Al", "As", "Al", "As", "Al", "As", "Al", "As", "Al", "As", "Al", "As", "Ga", "As", "Ga", "As", "Al", "As", "Al", "As", "Ga", "As", "Al", "As", "Al", "As", "Al", "As", "Ga", "As", "Al", "As", "Al", "As", "Al", "As", "Al", "As", "Al", "As", "Al", "As", "Al", "As", "Ga", "As", "Ga", "As", "Al", "As", "Al", "As", "Ga", "As", "Al", "As", "Al", "As", "Al", "As", "Ga", "As", "Al", "As"], "positions_A": [[7.99, 0.0, 0.999], [7.99, 1.412, 2.996], [1.998, 2.825, 2.996], [1.998, 4.238, 0.999], [7.99, 0.0, 4.994], [7.99, 1.412, 6.992], [1.998, 2.825, 6.992], [1.998, 4.238, 4.994], [7.99, 0.0, 8.989], [7.99, 1.412, 10.987], [1.998, 2.825, 10.987], [1.998, 4.238, 8.989], [7.99, 0.0, 12.984], [7.99, 1.412, 14.982], [1.998, 2.825, 14.982], [1.998, 4.238, 12.984], [7.99, 5.65, 0.999], [7.99, 7.062, 2.996], [1.998, 8.475, 2.996], [1.998, 9.888, 0.999], [7.99, 5.65, 4.994], [7.99, 7.062, 6.992], [1.998, 8.475, 6.992], [1.998, 9.888, 4.994], [7.99, 5.65, 8.989], [7.99, 7.062, 10.987], [1.998, 8.475, 10.987], [1.998, 9.888, 8.989], [7.99, 5.65, 12.984], [7.99, 7.062, 14.982], [1.998, 8.475, 14.982], [1.998, 9.888, 12.984], [3.995, 0.0, 0.999], [3.995, 1.412, 2.996], [5.993, 2.825, 2.996], [5.993, 4.238, 0.999], [3.995, 0.0, 4.994], [3.995, 1.412, 6.992], [5.993, 2.825, 6.992], [5.993, 4.238, 4.994], [3.995, 0.0, 8.989], [3.995, 1.412, 10.987], [5.993, 2.825, 10.987], [5.993, 4.238, 8.989], [3.995, 0.0, 12.984], [3.995, 1.412, 14.982], [5.993, 2.825, 14.982], [5.993, 4.238, 12.984], [3.995, 5.65, 0.999], [3.995, 7.062, 2.996], [5.993, 8.475, 2.996], [5.993, 9.888, 0.999], [3.995, 5.65, 4.994], [3.995, 7.062, 6.992], [5.993, 8.475, 6.992], [5.993, 9.888, 4.994], [3.995, 5.65, 8.989], [3.995, 7.062, 10.987], [5.993, 8.475, 10.987], [5.993, 9.888, 8.989], [3.995, 5.65, 12.984], [3.995, 7.062, 14.982], [5.993, 8.475, 14.982], [5.993, 9.888, 12.984], [7.99, 0.001, 16.981], [0.001, 1.411, 18.988], [1.997, 2.827, 18.988], [1.999, 4.235, 16.983], [7.989, 0.004, 20.994], [7.99, 1.413, 22.997], [1.997, 2.827, 22.998], [1.998, 4.234, 20.993], [0.002, 5.649, 16.984], [7.99, 7.064, 18.987], [2.0, 8.472, 18.99], [1.997, 9.885, 16.985], [0.001, 5.653, 20.993], [7.988, 7.063, 22.999], [1.999, 8.474, 22.994], [1.995, 9.887, 20.99], [3.996, 11.298, 16.981], [3.994, 1.413, 18.986], [5.993, 2.827, 18.987], [5.992, 4.237, 16.982], [3.995, 11.299, 20.994], [3.995, 1.414, 22.998], [5.993, 2.827, 22.997], [5.993, 4.236, 20.993], [3.994, 5.649, 16.984], [3.996, 7.062, 18.986], [5.991, 8.475, 18.99], [5.993, 9.884, 16.983], [3.994, 5.653, 20.993], [3.998, 7.061, 23.0], [5.991, 8.479, 22.994], [5.995, 9.886, 20.991], [7.99, 0.001, 25.0], [0.001, 1.411, 27.007], [1.997, 2.827, 27.007], [1.999, 4.235, 25.002], [7.989, 0.004, 29.013], [7.99, 1.413, 31.016], [1.997, 2.827, 31.017], [1.998, 4.234, 29.012], [0.002, 5.649, 25.003], [7.99, 7.064, 27.006], [2.0, 8.472, 27.009], [1.997, 9.885, 25.004], [0.001, 5.653, 29.012], [7.988, 7.063, 31.018], [1.999, 8.474, 31.013], [1.995, 9.887, 29.009], [3.996, 11.298, 25.0], [3.994, 1.413, 27.005], [5.993, 2.827, 27.006], [5.992, 4.237, 25.001], [3.995, 11.299, 29.013], [3.995, 1.414, 31.017], [5.993, 2.827, 31.016], [5.993, 4.236, 29.012], [3.994, 5.649, 25.003], [3.996, 7.062, 27.005], [5.991, 8.475, 27.009], [5.993, 9.884, 25.002], [3.994, 5.653, 29.012], [3.998, 7.061, 31.019], [5.991, 8.479, 31.013], [5.995, 9.886, 29.01]]}, "superlattice_after_relaxing": {"cell_A": [[7.99, 0.0, 0.0], [0.0, 11.3, 0.0], [0.0, 0.0, 32.019]], "symbols": ["Ge", "Ge", "Ge", "Ge", "Ge", "Ge", "Ge", "Ge", "Ge", "Ge", "Ge", "Ge", "Ge", "Ge", "Ge", "Ge", "Ge", "Ge", "Ge", "Ge", "Ge", "Ge", "Ge", "Ge", "Ge", "Ge", "Ge", "Ge", "Ge", "Ge", "Ge", "Ge", "Ge", "Ge", "Ge", "Ge", "Ge", "Ge", "Ge", "Ge", "Ge", "Ge", "Ge", "Ge", "Ge", "Ge", "Ge", "Ge", "Ge", "Ge", "Ge", "Ge", "Ge", "Ge", "Ge", "Ge", "Ge", "Ge", "Ge", "Ge", "Ge", "Ge", "Ge", "Ge", "Al", "As", "Al", "As", "Al", "As", "Al", "As", "Al", "As", "Al", "As", "Ga", "As", "Ga", "As", "Al", "As", "Al", "As", "Ga", "As", "Al", "As", "Al", "As", "Al", "As", "Ga", "As", "Al", "As", "Al", "As", "Al", "As", "Al", "As", "Al", "As", "Al", "As", "Al", "As", "Ga", "As", "Ga", "As", "Al", "As", "Al", "As", "Ga", "As", "Al", "As", "Al", "As", "Al", "As", "Ga", "As", "Al", "As"], "positions_A": [[7.986, 0.022, 1.039], [7.991, 1.512, 2.987], [1.998, 2.927, 2.999], [1.998, 4.263, 0.957], [7.99, 0.087, 4.983], [7.991, 1.497, 6.985], [1.998, 2.911, 7.0], [1.997, 4.322, 5.002], [7.99, 0.085, 8.983], [7.99, 1.498, 10.98], [1.998, 2.911, 11.0], [1.998, 4.322, 8.999], [7.99, 0.1, 12.981], [7.991, 1.436, 15.023], [1.998, 2.845, 14.937], [1.998, 4.337, 12.994], [7.991, 5.673, 1.035], [7.988, 7.16, 2.984], [1.997, 8.569, 3.002], [1.998, 9.917, 0.967], [7.99, 5.736, 4.982], [7.99, 7.146, 6.984], [1.998, 8.56, 6.999], [1.997, 9.973, 5.002], [7.99, 5.736, 8.984], [7.99, 7.148, 10.98], [1.998, 8.561, 11.0], [1.998, 9.972, 8.998], [7.99, 5.75, 12.982], [7.991, 7.087, 15.025], [1.998, 8.496, 14.938], [1.998, 9.987, 12.994], [3.999, 0.023, 1.034], [3.994, 1.512, 2.985], [5.992, 2.926, 2.996], [5.991, 4.265, 0.955], [3.995, 0.087, 4.982], [3.995, 1.497, 6.984], [5.993, 2.91, 6.999], [5.993, 4.321, 5.001], [3.995, 0.085, 8.984], [3.995, 1.498, 10.98], [5.993, 2.911, 11.0], [5.993, 4.322, 8.999], [3.995, 0.1, 12.982], [3.995, 1.437, 15.024], [5.993, 2.845, 14.937], [5.993, 4.337, 12.994], [3.994, 5.674, 1.036], [3.997, 7.16, 2.985], [5.993, 8.576, 3.001], [5.992, 9.908, 0.956], [3.996, 5.735, 4.982], [3.996, 7.146, 6.984], [5.993, 8.561, 7.0], [5.993, 9.973, 5.003], [3.995, 5.736, 8.984], [3.995, 7.148, 10.98], [5.993, 8.561, 11.0], [5.993, 9.972, 8.999], [3.995, 5.75, 12.982], [3.995, 7.088, 15.024], [5.993, 8.496, 14.938], [5.993, 9.987, 12.994], [7.991, -0.042, 16.99], [0.001, 1.329, 19.019], [1.998, 2.736, 18.995], [1.998, 4.18, 17.008], [7.989, -0.075, 21.014], [7.99, 1.336, 23.008], [1.997, 2.747, 22.992], [1.998, 4.156, 20.991], [0.0, 5.606, 16.99], [7.99, 6.979, 19.017], [2.0, 8.382, 19.0], [1.997, 9.83, 17.011], [0.001, 5.574, 21.013], [7.987, 6.986, 23.011], [1.999, 8.397, 22.99], [1.994, 9.81, 20.989], [3.995, 11.255, 16.99], [3.995, 1.329, 19.016], [5.993, 2.736, 18.996], [5.993, 4.18, 17.008], [3.994, 11.22, 21.013], [3.995, 1.337, 23.01], [5.993, 2.748, 22.992], [5.993, 4.157, 20.992], [3.996, 5.606, 16.989], [3.996, 6.977, 19.015], [5.992, 8.384, 18.999], [5.993, 9.83, 17.01], [3.994, 5.574, 21.013], [3.998, 6.985, 23.011], [5.991, 8.401, 22.99], [5.996, 9.808, 20.99], [7.99, -0.08, 25.004], [0.001, 1.332, 27.007], [1.997, 2.744, 26.985], [1.998, 4.157, 24.989], [7.991, -0.089, 29.002], [7.99, 1.358, 30.986], [1.996, 2.784, 31.01], [1.997, 4.148, 28.979], [0.002, 5.569, 25.006], [7.991, 6.984, 27.004], [1.999, 8.391, 26.993], [1.997, 9.807, 24.995], [0.003, 5.564, 29.004], [7.995, 7.013, 30.989], [1.999, 8.452, 31.039], [1.993, 9.797, 28.985], [3.995, 11.217, 25.002], [3.995, 1.333, 27.002], [5.993, 2.745, 26.985], [5.992, 4.159, 24.988], [3.992, 11.206, 29.001], [3.995, 1.36, 30.984], [5.994, 2.786, 31.009], [5.993, 4.151, 28.979], [3.993, 5.569, 25.005], [3.995, 6.983, 27.003], [5.992, 8.393, 26.988], [5.993, 9.807, 24.991], [3.992, 5.564, 29.004], [3.99, 7.012, 30.989], [5.991, 8.433, 31.006], [5.996, 9.8, 28.979]]}, "run_times": ["r²SCAN+rVV10 relaxation of a strained layer in VASP, 2 runs (4 to 32 atoms): 65 to 634 s each on 16 vCPUs (AMD EPYC, Intel Xeon).", "r²SCAN and HSE06 levels of a strained layer in VASP, 2 runs (4 to 32 atoms): 246 to 808 s each on 16 vCPUs (AMD EPYC, Intel Xeon).", "r²SCAN levels of a strained layer, without and with spin–orbit coupling, in VASP, 2 runs (4 to 32 atoms): 62 to 468 s each on 16 vCPUs (AMD EPYC, Intel Xeon).", "r²SCAN relaxation of the superlattice in VASP (128 atoms): 1,433 s on 60 vCPUs (AMD EPYC)."]}